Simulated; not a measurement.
{"formula": "NpO3", "space_group": "I4/mcm", "property": "Bader charges", "method": {"name": "r²SCAN+U (U = 1 eV on Np), with Bader's analysis of the density", "program": "our DFT code", "known_error": "In our tests on over 100 crystals, our DFT code's and VASP's mean charges of an element differed by 0.01 e in the median, and by about 0.3 e at most, in perchlorates, where our DFT code's match a calculation with all the electrons."}, "notes": ["A Bader charge is not an oxidation state: in a salt it's usually smaller, and in an alloy it also counts how the atoms share the space.", "Our own script averages the atoms' charges, and gives any maximum of the density on a bond between two like atoms of a non-metal or metalloid to those atoms.", "The values leave out spin–orbit coupling.", "The remaining notes are on the crystal's structure and ground state.", "The ground state's moments on neptunium are the spins alone, without the orbital moments that spin–orbit coupling brings. The real moments on neptunium, and their order, may be quite different, or they may vanish.", "With spin–orbit coupling a gap in r²SCAN+U is usually too narrow, so it needn't be nearer the real one than the gap without.", "r²SCAN+U can choose the wrong magnetic order, or give one to a crystal that really has none."], "structure": {"cell": {"a": 5.908, "c": 8.252}, "sites": [["Np", "4d", 0, 0.5, 0], ["O", "4b", 0, 0.5, 0.25], ["O", "8h", 0.2225, 0.7225, 0]], "relaxed_in": "r²SCAN+U (U = 1 eV on Np)", "starting_structure": "a guess, made by putting other elements into another crystal's structure, and relaxing or resizing it with learned potentials"}, "values": {"mean_charges_e": {"Np": 2.93, "O": -0.98}, "mean_basin_volumes_Å3": {"Np": 14.8, "O": 17.2}}, "ground_state": {"method": "r²SCAN+U", "program": "our DFT code", "energy_above_hull_meV_per_atom": 0, "magnetic_order": "antiferromagnetic"}, "notes_on_the_results": {"notes": ["The basins leave out 8% of the cell, where the density is under 0.001 electrons per bohr³."]}, "run_times": {"this_property": ["Our DFT code, r²SCAN+U single point with Bader charges (8 atoms, 7×7×7 k-mesh, spin-polarised): 46 s on 4 vCPUs (AMD EPYC)."]}}